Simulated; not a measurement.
{"formula": "Rb3MnO3", "space_group": "P2_1/c", "property": "refractive index and optical absorption", "method": {"name": "r²SCAN+U by independent particles, moved to HSE06's gap, without excitons, local fields, phonons or spin–orbit coupling", "program": "dft", "known_error": "We have no test on magnets, and in our tests on 54 other crystals with direct gaps over 1.2 eV, it missed the refractive index measured below the gap by 3% on average."}, "notes": ["In a magnet one shift for all transitions is crude, and those within an ion's own shell, which colour many such crystals, are missing.", "The onsets share the error of HSE06's gap. In our tests on 44 magnetic insulators of 3d metals, HSE06 missed the measured gap, mostly an edge of absorption, by 0.7 eV on average, and was usually too wide.", "The remaining notes are on the crystal's structure and ground state.", "In our tests on oxides, the gap in r²SCAN with a U missed measured ones by 0.5 eV on average, and was about as often too wide as too narrow.", "r²SCAN+U can choose the wrong magnetic order, or give one to a crystal that really has none."], "structure": {"cell": {"a": 6.911, "b": 11.839, "c": 7.042, "beta": 98.7}, "sites": [["Rb", "4e", 0.0083, 0.2251, 0.0717], ["Rb", "4e", 0.3432, 0.512, 0.6436], ["Rb", "4e", 0.469, 0.2094, 0.4967], ["Mn", "4e", 0.156, 0.5035, 0.1552], ["O", "4e", 0.1031, 0.0713, 0.4062], ["O", "4e", 0.2693, 0.1164, 0.802], ["O", "4e", 0.2998, 0.6246, 0.2711]], "relaxed_in": "r²SCAN+U (U = 1.7 eV on Mn)", "starting_structure": "a calculated one from the Materials Project"}, "values": {"refractive_index_at_long_wavelengths": 1.78, "electronic_permittivity": 3.18, "refractive_index_at_589_nm": 1.84, "refractive_index_at_589_nm_by_polarisation": {"at 40° from a": 1.74, "along b": 1.87, "at 49° from c": 1.91}, "birefringence_at_long_wavelengths": 0.129, "birefringence_at_589_nm": 0.163, "abbe_number": 16, "onset_of_direct_absorption_at_1_per_μm_eV": 3.06, "onset_above_band_gap_eV": 0.07, "onset_of_direct_absorption_at_10_per_μm_eV": 4.09, "direct_absorption_at_589_nm_per_μm": 0, "efficiency_of_an_ideal_solar_cell_0.5_μm_thick_by_direct_absorption_percent": 3.6}, "ground_state": {"method": "r²SCAN+U", "program": "dft", "energy_above_hull_meV_per_atom": 0, "magnetic_order": "antiferromagnetic"}, "notes_on_the_results": {"notes": ["Every transition is moved up by 0.93 eV, which makes the least direct gap 3.00 eV, as in HSE06. That is also its band gap.", "The transition across r²SCAN+U's least direct gap, at Γ, is weak: its Kane energy 2|p|²/m is 0.13 eV, as a mean over polarisations. No transition at that point up to 3.0 eV higher has a mean Kane energy of 1 eV.", "Some polarisation reaches 1 per μm at 3.05 eV, and at 3.15 eV all of them do, a spread of 0.10 eV. The first polarisation lies at 46° from a and the last at 37° from c, 90° apart.", "Up to 10 eV, the mean ε₂, smoothed, has 6 peaks, of which the lowest in energy and the most prominent are 0.63 at 3.2 eV, 2.5 at 4.9 eV, 2.8 at 5.8 eV and 2.6 at 7.5 eV.", "Sunlight (AM1.5G) offers 1.9 mA/cm² above the band gap of 3.00 eV, of which a film 500 nm thick on a mirror, with no reflection at its front, absorbs 1.5. With only the radiative loss of a perfect absorber with that gap, a film's efficiency would be 3.6%."]}, "run_times": {"this_property": ["HSE06 single point with band energies (28 atoms, 12 k-points, bands at 8 k-points, spin-polarised): 4.7 min on 16 vCPUs (AMD EPYC).", "r²SCAN+U single point with independent-particle optics, 2 runs (28 atoms, 72 k-points, spin-polarised): 2.0 min (1 k-point for the optics, 65 empty bands) and 46 min (129 empty bands) on 16 vCPUs (AMD EPYC).", "Together these used 14 vCPU-hours."]}}